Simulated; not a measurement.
{"formula": "Mg6PdGa3", "space_group": "P2_1/m", "property": "orbital make-up of the electronic states", "method": {"name": "r²SCAN, with Löwdin's projections of the states", "program": "our DFT code", "known_error": "In our tests on 61 crystals, our DFT code and VASP agreed within 0.05 eV on a centre and 1 point on a share nine times in ten, but another choice of orbitals often changes a share by 10 to 60% of itself, and typically moves a centre by 0.1 eV, or by 0.3 for an early metal's d and 0.7 for a metal's p."}, "notes": ["Our DFT code projects the states on free atoms' orbitals, made orthogonal by Löwdin's method, and our own script averages over energy, so counts and shares are approximate.", "A shell's centre is the mean energy of the middle 80% of its filled states, over all its element's atoms, and its marks are the means around their 10% and 90% points. Its count includes its share of the bonds, so a formally empty shell has one too.", "Energies are from the Fermi level, and states are counted down to −12 eV, or −17 for Ga 4s and Ga 4p. A shell may have gaps between its marks, so its centre is a mean and needn't be a level. Weight in a distant band can pull a mark far out, and the centre too.", "Densities of states are of both spins, and are converged to about 5%, except beside narrow peaks and in dips. Those at the Fermi level are averaged over about 0.1 eV, so beside a steep edge they take in its tail."], "caution": "Some of these results are doubtful; see the notes after them.", "values": {"filled_shells": {"Pd 4d": {"electrons_per_atom": 9.6, "centre_eV": -3.32, "lower_mark_eV": -4.2, "upper_mark_eV": -2.3}, "Ga 4s": {"electrons_per_atom": 1.6, "centre_eV": -6.15, "lower_mark_eV": -9.0, "upper_mark_eV": -1.8}, "Ga 4p": {"electrons_per_atom": 3.1, "centre_eV": -2.92, "lower_mark_eV": -6.5, "upper_mark_eV": -0.6}}, "states_at_the_fermi_level_per_eV_per_atom": 0.27, "mean_states_per_eV_per_atom_in_ranges_from_the_fermi_level": {"−1.5 to 0 eV": 0.32, "−0.3 to 0 eV": 0.3, "0 to 0.3 eV": 0.24, "0 to 1.5 eV": 0.33}, "shares_at_the_fermi_level_percent": {"Ga 4p": 45, "Ga 4s": 10, "Pd 4d": 4, "the rest": 41}, "states_at_the_fermi_level_per_eV_per_atom_of_its_element": {"Pd 4d": 0.1, "Ga 4s": 0.095, "Ga 4p": 0.41}}, "structure": {"cell": {"a": 7.972, "b": 4.744, "c": 10.56, "beta": 112.41}, "sites": [["Mg", "2e", 0.0051, 0.25, 0.3358], ["Mg", "2e", 0.2324, 0.25, 0.1409], ["Mg", "2e", 0.3954, 0.25, 0.9237], ["Mg", "2e", 0.5485, 0.25, 0.6921], ["Mg", "2e", 0.7483, 0.25, 0.5094], ["Mg", "2e", 0.986, 0.25, 0.8379], ["Pd", "2e", 0.3685, 0.25, 0.4168], ["Ga", "2e", 0.1718, 0.25, 0.629], ["Ga", "2e", 0.6175, 0.25, 0.2251], ["Ga", "2e", 0.7985, 0.25, 0.0269]], "relaxed_in": "r²SCAN", "starting_structure": "a calculated one from the Alexandria database"}, "ground_state": {"method": "r²SCAN", "program": "our DFT code", "energy_above_hull_meV_per_atom": 49, "magnetic_order": "none"}, "notes_on_the_results": {"notes": ["Within 1.5 eV of the Fermi level the density of states, per eV and atom and averaged over about 0.1 eV, is highest (0.37) at +1.10 eV. Within 1.5 eV of the Fermi level it is lowest (0.23) at +0.20 eV.", "The rest of the states lies in shells that aren't named, such as most elements' outer s, or in no orbital, as between the atoms. At the Fermi level it is so large that the named shells are a poor description. Most metals' empty p shells aren't projected on, so their neighbours' counts and shares take in part of that weight."]}, "run_times": {"this_property": ["Our DFT code, r²SCAN single point with density of states (20 atoms, 160 k-points, 882-point k-mesh for the density of states): 2.9 min on 16 vCPUs (Intel Xeon)."]}}